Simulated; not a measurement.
{"formula": "PdH2S4O14", "space_group": "P2_1/c", "property": "Bader charges", "method": {"name": "r²SCAN+rVV10, with Bader's analysis of the density", "program": "our DFT code", "known_error": "In our tests on over 100 crystals, our DFT code's and VASP's mean charges of an element differed by 0.01 e in the median, and by about 0.3 e at most, in perchlorates, where our DFT code's match a calculation with all the electrons."}, "notes": ["Sites are numbered by element in the order of the structure's list, and are given only where an element's atoms differ by 0.05 e or more.", "A Bader charge is not an oxidation state: in a salt it's usually smaller, and in an alloy it also counts how the atoms share the space.", "Our own script averages the atoms' charges, and gives any maximum of the density on a bond between two like atoms of a non-metal or metalloid to those atoms.", "The remaining notes are on the crystal's structure and ground state.", "Without a U, the gap in r²SCAN+rVV10 of a compound with moments on an open d shell can be several times too narrow.", "r²SCAN+rVV10 can choose the wrong magnetic order, or give one to a crystal that really has none."], "caution": "The crystal's structure or ground state is in some doubt; see the notes after the results.", "values": {"mean_charges_e": {"Pd": 1.3, "H": 0.7, "S": 3.99, "O": -1.33}, "charges_of_unlike_sites_e": {"O1": -1.34, "O2": -1.28, "O3": -1.34, "O4": -1.32, "O5": -1.32, "O6": -1.38, "O7": -1.34}, "mean_basin_volumes_Å3": {"Pd": 14.7, "H": 1.2, "S": 3.8, "O": 15.6}}, "structure": {"cell": {"a": 9.184, "b": 6.803, "c": 9.066, "beta": 116.98}, "sites": [["Pd", "2a", 0, 0, 0], ["H", "4e", 0.4693, 0.2132, 0.5598], ["S", "4e", 0.2035, 0.6818, 0.8843], ["S", "4e", 0.274, 0.1355, 0.6145], ["O", "4e", 0.0686, 0.6873, 0.7188], ["O", "4e", 0.1457, 0.0033, 0.4651], ["O", "4e", 0.1667, 0.2375, 0.1479], ["O", "4e", 0.208, 0.6475, 0.4822], ["O", "4e", 0.3559, 0.2401, 0.0339], ["O", "4e", 0.3595, 0.6226, 0.898], ["O", "4e", 0.3842, 0.0133, 0.7437]], "relaxed_in": "r²SCAN+rVV10", "starting_structure": "a calculated one from the Materials Project"}, "ground_state": {"method": "r²SCAN+rVV10", "program": "our DFT code", "energy_above_hull_meV_per_atom": 0, "magnetic_order": "ferromagnetic", "kind_of_order_is_decided_in_this_method": false}, "notes_on_the_results": {"notes": ["The remaining notes are on the crystal's structure and ground state.", "The magnetic order is undecided, since the lowest states are too close to rank with confidence."]}, "run_times": {"this_property": ["Our DFT code, r²SCAN+rVV10 single point with Bader charges (42 atoms, 80 k-points, spin-polarised): 68 s on 16 vCPUs (AMD EPYC)."]}}